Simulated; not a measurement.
{"formula": "Pb5Ga3F19", "space_group": "I4cm", "property": "orbital make-up of the electronic states", "method": {"name": "r²SCAN, with Löwdin's projections of the states", "program": "our DFT code", "known_error": "In our tests on 61 crystals, our DFT code and VASP agreed within 0.05 eV on a centre and 1 point on a share nine times in ten, but another choice of orbitals often changes a share by 10 to 60% of itself, and typically moves a centre by 0.1 eV, or by 0.3 for an early metal's d and 0.7 for a metal's p."}, "notes": ["Our DFT code projects the states on free atoms' orbitals, made orthogonal by Löwdin's method, and our own script averages over energy, so counts and shares are approximate.", "A shell's centre is the mean energy of the middle 80% of its filled states, over all its element's atoms, and its marks are the means around their 10% and 90% points. Its count includes its share of the bonds, so a formally empty shell has one too.", "What a shell has below the lowest energy that is counted, as in the 2s bands of N, O and F, is left out, so its count can be short.", "Energies are from the valence-band top, and states are counted down to −12 eV, or −17 for Pb 6s and Ga 4s. A shell may have gaps between its marks, so its centre is a mean and needn't be a level. Weight in a distant band can pull a mark far out, and the centre too.", "The shares of the highest filled and the lowest empty state are means over any states that are degenerate with them. Those within 0.3 eV can differ, since a flatter band nearby can outweigh that state.", "The rest of the states lies in shells that aren't named, such as most elements' outer s, or in no orbital, as between the atoms.", "These states are calculated without spin–orbit coupling, which would split Pb 6p.", "The remaining notes are on the crystal's structure and ground state.", "Without spin–orbit coupling, the gap in r²SCAN of a halide of Tl or Pb is typically about 10% too narrow.", "With spin–orbit coupling a gap in r²SCAN is usually too narrow, so it needn't be nearer the real one than the gap without."], "caution": "The crystal's structure or ground state is in some doubt; see the notes after the results.", "structure": {"cell": {"a": 14.256, "c": 7.688}, "sites": [["Pb", "4b", 0.5, 0, 0], ["Pb", "16d", 0.0742, 0.2237, 0.1002], ["Ga", "4a", 0, 0, 0.4361], ["Ga", "8c", 0.1601, 0.6601, 0.1503], ["F", "4a", 0, 0, 0.1902], ["F", "8c", 0.0748, 0.5748, 0.2502], ["F", "8c", 0.1185, 0.6185, 0.6112], ["F", "8c", 0.2459, 0.7459, 0.0623], ["F", "16d", 0.054, 0.1195, 0.4466], ["F", "16d", 0.0612, 0.3101, 0.4907], ["F", "16d", 0.1099, 0.2453, 0.7996]], "relaxed_in": "r²SCAN", "starting_structure": "a calculated one from the Materials Project"}, "values": {"filled_shells": {"Pb 6s": {"electrons_per_atom": 1.9, "centre_eV": -4.26, "lower_mark_eV": -6.6, "upper_mark_eV": -0.4}, "Pb 6p": {"electrons_per_atom": 0.6, "centre_eV": -3.22, "lower_mark_eV": -4.4, "upper_mark_eV": -1.4}, "Ga 4s": {"electrons_per_atom": 0.4, "centre_eV": -6.14, "lower_mark_eV": -6.9, "upper_mark_eV": -4.6}, "Ga 4p": {"electrons_per_atom": 0.6, "centre_eV": -4.24, "lower_mark_eV": -5.8, "upper_mark_eV": -3.1}, "F 2p": {"electrons_per_atom": 5.6, "centre_eV": -2.74, "lower_mark_eV": -4.9, "upper_mark_eV": -1.6}}, "shares_within_0.3_eV_of_the_valence_band_top_percent": {"F 2p": 58, "Pb 6s": 39, "Pb 6p": 1, "the rest": 2}, "shares_within_0.3_eV_of_the_conduction_band_bottom_percent": {"Pb 6p": 69, "F 2p": 9, "Ga 4s": 8, "Ga 4p": 1, "Pb 6s": 1, "the rest": 11}, "shares_of_the_highest_filled_state_percent": {"F 2p": 55, "Pb 6s": 43, "Pb 6p": 1, "the rest": 1}, "shares_of_the_lowest_empty_state_percent": {"Pb 6p": 69, "F 2p": 9, "Ga 4s": 8, "Pb 6s": 1, "Ga 4p": 1, "the rest": 12}}, "ground_state": {"method": "r²SCAN", "program": "our DFT code", "energy_above_hull_meV_per_atom": 0, "magnetic_order": "none"}, "notes_on_the_results": {"notes": ["The remaining notes are on the crystal's structure and ground state.", "The ground state's band edges weren't searched for again with spin–orbit coupling, so its gap with that may be too wide."]}, "run_times": {"this_property": ["Our DFT code, r²SCAN single point with density of states (54 atoms, 4×4×4 k-mesh, 8×8×8 k-mesh for the density of states): 8.5 min on 16 vCPUs (Intel Xeon)."]}}